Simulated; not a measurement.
{"formula": "Sc6InSn", "space_group": "P4/mmm", "property": "Mössbauer parameters", "of": {"nucleus": "119Sn"}, "method": {"name": "r²SCAN", "program": "dft", "known_error": "In our tests its isomer shifts missed 27 measured ones by 0.12 mm/s on average, and its splittings were typically a quarter off, and too large for tin(II)."}, "notes": ["The parameters are for atoms at rest. Velocities are for the γ ray of 23.87 keV. The splitting has the sign of eQVzz, for the excited level's tabulated quadrupole moment Q of −132 mb (Stone, IAEA, INDC(NDS)-0833, 2021).", "The hyperfine field rests on the calculated magnetic order, leaves out its orbital and dipolar parts, and isn't given as a value. At Sb in Pd₂MnSb it was 15% too large (Phys. Rev. C 13, OSTI 7362589).", "The isomer shift is against CaSnO₃ or SnO₂, from the density at the nucleus by a straight line that is fitted to the measured shifts of 27 sites. How well it ranks similar crystals hasn't been tested.", "Spin–orbit coupling is left out, which can move the gradients at and beside In and Sn. In our tests it moved some heavy elements' by next to nothing, and Bi's in Bi₂Se₃ by over half.", "The gradients are those of the magnetic state, whose order, uneven filling of the orbitals or slight distortion can give a site a gradient or an asymmetry that the structure's symmetry forbids.", "The remaining notes are on the crystal's structure and ground state.", "r²SCAN can give a metal moments that are too large, or that the real one lacks, and can choose the wrong order."], "values": {"sites": {"Sn": {"isomer_shift_mm_per_s": 1.58, "quadrupole_splitting_mm_per_s": 0.04, "Vzz_1e21_V_per_m2": -0.48, "asymmetry": 0, "Vzz_axis": "along c", "contact_hyperfine_field_T": null}}}, "structure": {"cell": {"a": 4.521, "c": 9.035}, "sites": [["Sc", "1a", 0, 0, 0], ["Sc", "1b", 0, 0, 0.5], ["Sc", "4i", 0, 0.5, 0.2496], ["In", "1c", 0.5, 0.5, 0], ["Sn", "1d", 0.5, 0.5, 0.5]], "relaxed_in": "r²SCAN", "starting_structure": "a calculated one from the Alexandria database"}, "ground_state": {"method": "r²SCAN", "program": "dft", "energy_above_hull_meV_per_atom": 14, "magnetic_order": "ferromagnetic"}, "notes_on_the_results": {"notes": ["At Sn the calculation gives a contact hyperfine field of −25.6 T, counted as positive along the crystal's net spin moment.", "By Löwdin's projections, Sn's valence shell holds 1.42 s and 3.56 p electrons, of which the p orbital along the axis of Vzz holds 1.18 electrons, and the two across it 1.19 each on average. These counts move charge from anions to cations, so they compare only between sites with like neighbours, and to about 0.03 electron. In our tests an imbalance of under 0.2 electron followed the gradient poorly. In a few test crystals an s electron was worth about +3.6 mm/s of shift, and a p electron −0.4."]}, "run_times": {"this_property": ["r²SCAN single point with electric field gradients, 2 runs (8 atoms, spin-polarised): 32 s (980 k-points) and 55 s (2,250 k-points) on 16 vCPUs (AMD EPYC).", "r²SCAN single point (8 atoms, 486 k-points, spin-polarised): 67 s on 4 vCPUs (AMD EPYC).", "Together these used 28 vCPU-minutes."]}}